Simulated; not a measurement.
{"property": "formation energy and charge levels of a defect in a 2D semiconductor or insulator", "host": "monolayer InSe (GaSe type)", "formula": "InSe", "defect": "an interstitial of O inside the layer", "symbol": "O_i", "series": ["Interstitials in monolayer InSe, with what is put in changing", "Monolayers with O as an interstitial, with the host changing"], "method": "Plane-wave PAW DFT in our DFT code, on a free-standing monolayer that repeats only in its plane, with no symmetry and no vibrations. r²SCAN+rVV10 made 76 rough relaxations in a cell of 36 sites at one k-point, from different sites, remade bonds, random moves and net spins, and from the lowest neutral shapes among 120 relaxations in a learned potential. The search had no starts from the learned potential PET-MAD. In 3,051 other cases its starts gave a neutral form over 0.1 eV (4% of a typical gap) below the other first starts' in 1.0%, and such a form of another defect in 2.4%. That test covered only neutral states. r²SCAN+rVV10 relaxed the lowest few at each charge in the main cell of 144 sites at Γ, and HSE06, which has no dispersion here, relaxed the lowest few of those, and each charge's shape at the next. r²SCAN+rVV10 also tried HSE06's lowest. rev-vdW-DF2 relaxed only r²SCAN+rVV10's lowest, or failing that HSE06's. Each of these three functionals has its own lattice, which is held. Forces were brought under 0.025 eV/Å. The charges from −2 to +2 were tried. The screened hybrid is a single point on HSE06's structure. It is r²SCAN with a share of exact exchange that follows the sheet's calculated screening, from 14% at short range to 100% at long range. Spin–orbit coupling is only in the values that name it, which are single points with any moment along the normal. Each listed charge's lowest state in the main cell was tested by our DFT code's search for lower electronic states. A charged cell is corrected to a lone defect by our own form of the dielectric-slab correction (after Komsa and others, Phys. Rev. X 4, 031044), with r²SCAN+rVV10's static polarisabilities and the far atoms' potentials.", "lab_check_and_known_error": "This kind missed its lab check for levels, sites and ionisation energies, and passed it for the type of doping. The levels were measured by tunnelling in Mo and W dichalcogenides on substrates, while these sheets are free, and are themselves uncertain by 0.1 to 0.35 eV. With spin–orbit shifts added, HSE06's one-electron levels missed 21 measured depths by 0.30 eV on average (14% of the gap, against a mark of 10%), mostly by being shallower, and ordered 87% of clearly different pairs rightly. Its charge transition levels missed 12 by 0.29 eV (15%), the screened hybrid's by 0.27 (14%), and both ordered only 55% rightly. HSE06 had the measured type of doping in 24 of 26 cases, and the site, shape or spin in 10 of 14, some of them measured on thicker crystals, and two hosts' ionisation energies missed by 3% on average. Before doubtful measurements were set aside those were 25 of 29, 10 of 15 and, for three hosts, 6%. No formation energy was checked against a measurement. In r²SCAN+rVV10, and mostly in Mo and W dichalcogenides, a cell about twice as large moved formation energies and levels by 0.02 eV on average (under 1% of the mean energy or gap), though a shallow carrier's can move by 0.2. In that functional VASP repeated 49 formation energies to 0.02 eV on average (0.7% of their mean size), and 99 levels to under 0.01 eV (0.3% of the gap). In 59 cases from across this kind, a search with three times the starts found an HSE06 state that was over 0.1 eV lower (4% of a typical gap) at 10 of 195 charges, by up to 0.85 eV, though at none in a Mo or W dichalcogenide.", "definitions": "A defect counts as named while its guests stay near their sites and no other atom leaves its own by most of a bond. Other defects of the same atoms, such as swaps, weren't searched in full. Charge transition levels are thermodynamic, between the lowest shapes and spins found at each charge, and include the weakly screened energy of charging a sheet in vacuum. Of the band gaps, only the screened hybrid's and G₀W₀'s have that energy too, so a level just beyond another method's edge (a negative depth) can be inside a free sheet's gap. The screened hybrid's depths can be a few tenths of an eV too large, as its gap is mostly wider than G₀W₀'s and lacks spin–orbit coupling. A substrate or a dielectric would narrow the gap, and make donors and acceptors shallower. A carrier spreads over the cell if its mean weight on the outer half of the atoms is over 60% of that on all. A charge that is only such a carrier isn't counted, and a method that doesn't hold a charge has no value for its levels. A defect that is positive at mid-gap acts as a donor, and one that is negative as an acceptor, while a neutral one may still be a deep trap. There two charges are given where a level lies within 0.1 eV, and a neutral defect's spread carrier counts as given up. The screening length is 2π times the in-plane polarisability. One-electron levels are Kohn–Sham eigenvalues above that method's valence band, aligned by the far atoms with no charge correction. They're among the ten bands on either side of the last filled one, less those that spread over the cell. Without spin or spin–orbit coupling each holds two electrons. HSE06's solid reservoirs have r²SCAN+rVV10's cells, which are scaled to its own minimum unless they hold layers, chains or molecules. In a limit that is rich in one of the host's elements, the monolayer sets the other's, and no further compound is considered. A method in which the monolayer is unstable against its elements has no such limits. Heights count from the bent sheet, and nearest atoms are in Å from the defect's middle, with z along the normal. Moments are Hirshfeld's. A small v is a vacancy.", "notes": ["In the screened hybrid the charge +2 is stable over less than 0.15 eV, which is within the method's error."], "host_values": {"lattice_constants_Å": {"HSE06": [4.039], "r²SCAN+rVV10": [4.007], "rev-vdW-DF2": [4.049]}, "bonds_in_HSE06_Å": {"In–Se": [2.65], "In–In": [2.8]}, "band_gap_eV": {"HSE06": 2.27, "screened hybrid": 3.18, "r²SCAN+rVV10": 2.07, "rev-vdW-DF2": 1.46, "r²SCAN+rVV10 with spin–orbit coupling": 2.05, "G₀W₀ from r²SCAN, on HSE06's structure": 3.02}, "valence_band_from_the_vacuum_eV": {"HSE06": -6.43, "screened hybrid": -6.95, "r²SCAN+rVV10": -6.27, "rev-vdW-DF2": -6.16, "r²SCAN+rVV10 with spin–orbit coupling": -6.24}, "static_screening_length_in_r²SCAN+rVV10_Å": 40.1, "carriers_trapped_by_the_perfect_sheet": {"about": "In the same cells and methods, the sheet with no defect was searched for a pair of holes or of electrons that traps itself, from joined atoms and broken bonds, and in HSE06 for a single carrier, from a few distortions. A positive depth means that they are lower trapped than in the band, and a negative one that the state is metastable. No barrier to trapping was calculated, and none of this was checked against a measurement.", "states": [{"carriers": "a hole", "structure_in_HSE06": "No bond is made or broken. The largest moment is 0.09 μB, on Se.", "transition": "(+1/0)", "above_the_valence_band_eV": {"HSE06": -0.24, "screened hybrid": 0.2}}, {"carriers": "two holes", "structure_in_HSE06": "One In lies 1.09 Å outwards from a site of In, with 3 Se at 2.52 Å. One In lies 1.09 Å outwards from a site of In, with 3 Se at 2.52 Å. Those two sites are 2.80 Å apart, one above the other.", "transition": "(+2/0)", "above_the_valence_band_eV": {"HSE06": -0.41, "screened hybrid": -0.05, "r²SCAN+rVV10": -0.74}}]}, "formation_energy_eV_per_formula_unit": {"HSE06": -1.29, "r²SCAN+rVV10": -1.2, "rev-vdW-DF2": -0.89}}, "formation_energy_when_neutral_eV": {"from O₂ gas": {"HSE06": -1.61, "r²SCAN+rVV10": -1.87, "rev-vdW-DF2": -1.73}}, "energy_released_as_the_free_neutral_atom_joins_the_sheet_eV": {"HSE06": 4.32, "r²SCAN+rVV10": 4.7, "rev-vdW-DF2": 4.81}, "charge_with_the_Fermi_level_at_mid_gap": {"HSE06": "0", "screened hybrid": "0", "r²SCAN+rVV10": "0", "rev-vdW-DF2": "0"}, "charges_stable_within_the_gap": {"HSE06": [0], "screened hybrid": [2, 0, -2]}, "charge_transition_levels": [{"transition": "(+2/+1)", "from_the_vacuum_eV": {"HSE06": -6.53, "screened hybrid": -6.68, "r²SCAN+rVV10": -6.69, "r²SCAN+rVV10 with spin–orbit coupling": -6.71}, "above_the_valence_band_eV": {"HSE06": -0.09, "screened hybrid": 0.26, "r²SCAN+rVV10": -0.42, "r²SCAN+rVV10 with spin–orbit coupling": -0.46}, "below_the_conduction_band_eV": {"HSE06": 2.36, "screened hybrid": 2.92, "r²SCAN+rVV10": 2.49, "r²SCAN+rVV10 with spin–orbit coupling": 2.51}, "notes_on_the_results": {"caution": ["In HSE06 and the screened hybrid the perfect sheet's own level for trapped holes is deeper than this one or within 0.2 eV of it, so in this step the defect holds them little better, if at all. In HSE06 the charge +1 is never the lowest (negative U)."]}}, {"transition": "(+1/0)", "from_the_vacuum_eV": {"HSE06": -6.63, "screened hybrid": -6.7, "r²SCAN+rVV10": -6.53, "r²SCAN+rVV10 with spin–orbit coupling": -6.51}, "above_the_valence_band_eV": {"HSE06": -0.2, "screened hybrid": 0.25, "r²SCAN+rVV10": -0.26, "r²SCAN+rVV10 with spin–orbit coupling": -0.27}, "below_the_conduction_band_eV": {"HSE06": 2.46, "screened hybrid": 2.93, "r²SCAN+rVV10": 2.33, "r²SCAN+rVV10 with spin–orbit coupling": 2.32}, "notes_on_the_results": {"caution": ["In HSE06 and the screened hybrid the perfect sheet's own level for trapped holes is deeper than this one or within 0.2 eV of it, so in this step the defect holds them little better, if at all. In HSE06 the charge +1 is never the lowest (negative U)."]}}, {"transition": "(0/-1)", "caution": "Some of these results are doubtful; see the notes after them.", "from_the_vacuum_eV": {"HSE06": -3.46, "screened hybrid": -3.63, "r²SCAN+rVV10": -3.77, "rev-vdW-DF2": -3.86, "r²SCAN+rVV10 with spin–orbit coupling": -3.77}, "above_the_valence_band_eV": {"HSE06": 2.98, "screened hybrid": 3.31, "r²SCAN+rVV10": 2.5, "rev-vdW-DF2": 2.3, "r²SCAN+rVV10 with spin–orbit coupling": 2.47}, "below_the_conduction_band_eV": {"HSE06": -0.71, "screened hybrid": -0.13, "r²SCAN+rVV10": -0.43, "rev-vdW-DF2": -0.84, "r²SCAN+rVV10 with spin–orbit coupling": -0.43}, "notes_on_the_results": {"caution": ["At the charge -1 the carrier is lower when spread over the cell in HSE06 and r²SCAN+rVV10, where a higher state that holds it is counted. In HSE06 the charge -1 is never the lowest (negative U)."]}}, {"transition": "(-1/-2)", "caution": "Some of these results are doubtful; see the notes after them.", "from_the_vacuum_eV": {"HSE06": -4.13, "screened hybrid": -4.2, "r²SCAN+rVV10": -4.13, "rev-vdW-DF2": -4.24, "r²SCAN+rVV10 with spin–orbit coupling": -4.12}, "above_the_valence_band_eV": {"HSE06": 2.3, "screened hybrid": 2.75, "r²SCAN+rVV10": 2.14, "rev-vdW-DF2": 1.92, "r²SCAN+rVV10 with spin–orbit coupling": 2.12}, "below_the_conduction_band_eV": {"HSE06": -0.03, "screened hybrid": 0.43, "r²SCAN+rVV10": -0.07, "rev-vdW-DF2": -0.46, "r²SCAN+rVV10 with spin–orbit coupling": -0.07}, "notes_on_the_results": {"caution": ["At the charge -1 the carrier is lower when spread over the cell in HSE06 and r²SCAN+rVV10, where a higher state that holds it is counted. In HSE06 the charge -1 is never the lowest (negative U)."]}}, {"transition": "(+2/0)", "from_the_vacuum_eV": {"HSE06": -6.58, "screened hybrid": -6.69, "r²SCAN+rVV10": -6.61, "rev-vdW-DF2": -6.58, "r²SCAN+rVV10 with spin–orbit coupling": -6.61}, "above_the_valence_band_eV": {"HSE06": -0.15, "screened hybrid": 0.26, "r²SCAN+rVV10": -0.34, "rev-vdW-DF2": -0.43, "r²SCAN+rVV10 with spin–orbit coupling": -0.37}, "below_the_conduction_band_eV": {"HSE06": 2.41, "screened hybrid": 2.92, "r²SCAN+rVV10": 2.41, "rev-vdW-DF2": 1.89, "r²SCAN+rVV10 with spin–orbit coupling": 2.42}, "notes_on_the_results": {"caution": ["In HSE06 and the screened hybrid the perfect sheet's own level for trapped holes is deeper than this one or within 0.2 eV of it, so in this step the defect holds them little better, if at all."]}}, {"transition": "(0/-2)", "from_the_vacuum_eV": {"HSE06": -3.8, "screened hybrid": -3.91, "r²SCAN+rVV10": -3.95, "rev-vdW-DF2": -4.05, "r²SCAN+rVV10 with spin–orbit coupling": -3.95}, "above_the_valence_band_eV": {"HSE06": 2.64, "screened hybrid": 3.03, "r²SCAN+rVV10": 2.32, "rev-vdW-DF2": 2.11, "r²SCAN+rVV10 with spin–orbit coupling": 2.29}, "below_the_conduction_band_eV": {"HSE06": -0.37, "screened hybrid": 0.15, "r²SCAN+rVV10": -0.25, "rev-vdW-DF2": -0.65, "r²SCAN+rVV10 with spin–orbit coupling": -0.25}}], "agreement_of_the_methods": "HSE06, r²SCAN+rVV10 and rev-vdW-DF2 agree on the sign of the formation energy from the elements, and span 0.26 eV, or 14% of the largest. HSE06, screened hybrid, r²SCAN+rVV10 and rev-vdW-DF2 agree on its charge at mid-gap. From the vacuum, the 3 functionals' (+2/+1) levels span 0.16 eV, or 7% of HSE06's gap. From the vacuum, the 3 functionals' (+1/0) levels span 0.17 eV, or 7% of HSE06's gap. From the vacuum, the 4 functionals' (0/-1) levels span 0.40 eV, or 18% of HSE06's gap. From the vacuum, the 4 functionals' (-1/-2) levels span 0.11 eV, or 5% of HSE06's gap. From the vacuum, the 4 functionals' (+2/0) levels span 0.11 eV, or 5% of HSE06's gap. From the vacuum, the 4 functionals' (0/-2) levels span 0.25 eV, or 11% of HSE06's gap.", "states": [{"charge": 2, "method": "HSE06", "net_spin_μB": 0, "structure": "One Se lies 1.93 Å inwards and 0.91 Å sideways from a site of Se, with 3 In at 2.56, 2.66 and 3.05 Å. From it, that site's other neighbours are 1 In at 3.19 Å. One O lies 0.39 Å from the sheet's middle plane, in a hollow, with 3 In at 2.09, 2.14 and 2.19 Å. Of the host's atoms, these have drawn together: In–In from 4.04 to 3.19 Å. Of the host's atoms, these have drawn apart: In–In from 2.80 to 3.71 Å and In–In from 2.80 to 3.77 Å. The sheet bends by 0.5 Å across the cell.", "Bader_charges_e": ["Se -0.90", "O -1.30"], "one_electron_levels_in_the_gap_eV": {"HSE06": ["2.01: empty, 53% on In, 44% on Se"], "r²SCAN+rVV10 with spin–orbit coupling": ["1.62 (×2): empty"]}, "charge_correction_eV": 2.71, "nearest_atoms": ["Se -0.33 1.03 0.52", "O 0.78 -2.96 0.53", "In 1.28 -3.59 -1.40", "In 1.54 -3.92 2.29", "In -0.13 -1.29 1.60", "In -0.46 0.00 -1.93", "In 1.84 3.15 0.81", "In -2.70 3.14 0.81", "Se 1.81 -1.49 3.28", "Se -0.58 -5.23 2.98", "In -2.54 -4.11 1.56", "Se 1.60 -1.37 -2.72", "Se 1.49 5.25 2.36", "Se -2.39 5.26 2.34", "Se -4.32 1.94 2.46", "In -2.54 -3.96 -1.23", "In 1.65 3.28 -1.97", "In 3.61 -0.45 1.53", "Se -0.52 -5.06 -2.52", "Se 3.49 2.01 2.48", "Se -0.45 2.22 -3.25", "In -2.54 3.26 -1.97", "Se -2.45 -1.71 2.66"], "next_states_found": [{"higher_by_eV": {"HSE06": 0.56}, "net_spin_μB": 0, "structure": "One O lies 0.41 Å from the sheet's middle plane, in a hollow, with 3 In at 2.09, 2.15 and 2.24 Å. Of the host's atoms, these have drawn together: In–In from 4.04 to 3.26 Å. Of the host's atoms, these have drawn apart: In–In from 2.80 to 3.62 Å and In–In from 2.80 to 4.27 Å. The sheet bends by 0.4 Å across the cell."}]}, {"charge": 1, "method": "HSE06", "net_spin_μB": 1, "structure": "One O lies in the sheet's middle plane, bridging two atoms, with 2 In at 1.99 Å. Of the host's atoms, these have drawn apart: In–In from 2.80 to 3.80 Å.", "largest_moments_μB": ["Se 0.10", "Se 0.10", "In 0.10", "In 0.10", "Se 0.09", "Se 0.09", "Se 0.09"], "Bader_charges_e": ["O -1.30"], "one_electron_levels_in_the_gap_eV": {"HSE06": ["0.34: down, empty, 63% on Se, 36% on In"], "r²SCAN+rVV10 with spin–orbit coupling": ["0.08: empty"]}, "charge_correction_eV": 0.68, "nearest_atoms": ["O 0.00 0.00 0.00", "In 0.40 -0.42 -1.90", "In 0.40 -0.42 1.90", "In -1.46 2.91 -1.39", "In -1.46 2.91 1.40", "Se 0.49 2.00 -2.91", "Se 0.49 2.00 2.91", "Se -1.66 -1.72 2.84", "Se -1.66 -1.72 -2.85", "In -3.54 -0.54 -1.40", "In -3.54 -0.54 1.40", "Se 2.54 -1.67 -2.70", "Se 2.54 -1.67 2.70"]}, {"charge": 0, "method": "HSE06", "net_spin_μB": 0, "structure": "One O lies in the sheet's middle plane, bridging two atoms, with 2 In at 1.98 Å. Of the host's atoms, these have drawn apart: In–In from 2.80 to 3.81 Å.", "Bader_charges_e": ["O -1.30"], "one_electron_levels_in_the_gap_eV": {"HSE06": ["0.01: filled, 66% on Se, 34% on In"], "r²SCAN+rVV10 with spin–orbit coupling": ["0.02 (×2): filled"]}, "nearest_atoms": ["O 0.00 0.00 0.00", "In 0.47 -0.29 1.90", "In 0.46 -0.29 -1.90", "Se 0.56 2.14 2.88", "Se 0.56 2.14 -2.88", "Se -1.59 -1.59 2.87", "Se -1.59 -1.59 -2.87", "In -1.40 3.13 1.40", "In -1.40 3.13 -1.40", "In -3.44 -0.38 1.40", "In -3.44 -0.38 -1.40", "Se 2.61 -1.53 2.70", "Se 2.61 -1.53 -2.70"]}, {"charge": -1, "method": "HSE06", "net_spin_μB": 1, "structure": "One O lies 0.37 Å from the sheet's middle plane, with 3 In at 2.14, 2.19 and 2.45 Å.", "largest_moments_μB": ["In 0.24", "O 0.19", "In 0.16", "Se 0.14", "Se 0.10"], "Bader_charges_e": ["O -1.28"], "one_electron_levels_in_the_gap_eV": {"HSE06": ["0.12: up, filled, 63% on Se, 34% on In", "0.16: up, filled, 64% on Se, 34% on In", "1.09: up, filled, 45% on In, 40% on Se, 14% on O", "0.01: down, filled, 65% on Se, 35% on In", "0.13: down, filled, 62% on Se, 34% on In", "0.18: down, filled, 63% on Se, 35% on In"], "r²SCAN+rVV10 with spin–orbit coupling": ["0.17 (×3): filled", "0.20: filled", "0.97: filled", "1.79: empty"]}, "charge_correction_eV": 0.67, "nearest_atoms": ["O 0.00 0.00 0.41", "In 1.39 -0.79 1.83", "In 1.25 -0.72 -1.23", "In -2.15 -0.83 1.24", "In -0.35 2.35 1.27", "In -0.47 2.69 -1.48", "In -2.55 -0.92 -1.50", "Se -0.57 -2.17 2.92", "Se 1.61 1.61 2.92", "Se -2.44 1.43 2.59", "Se -0.49 -2.06 -2.71", "Se 1.55 1.48 -2.70"]}, {"charge": -2, "method": "HSE06", "net_spin_μB": 0, "structure": "One O lies 0.66 Å from the sheet's middle plane, in a hollow, with 3 In at 2.16 Å.", "Bader_charges_e": ["O -1.33"], "one_electron_levels_in_the_gap_eV": {"HSE06": ["0.07 (×2): filled, 65% on Se, 34% on In", "0.46: filled, 58% on Se, 36% on In, 7% on O", "0.54 (×2): filled, 48% on Se, 38% on In, 14% on O"], "r²SCAN+rVV10 with spin–orbit coupling": ["0.02 (×2): filled", "0.08 (×4): filled", "0.47 (×2): filled", "0.63 (×4): filled"]}, "charge_correction_eV": 2.72, "nearest_atoms": ["O 0.00 0.00 0.74", "In 1.75 -1.01 1.48", "In 0.00 2.03 1.47", "In -1.76 -1.01 1.47", "In 2.05 -1.18 -1.30", "In 0.00 2.37 -1.30", "In -2.05 -1.18 -1.30", "Se 2.13 1.24 2.90", "Se -0.01 -2.47 2.90", "Se -2.14 1.24 2.90", "Se 2.00 1.16 -2.62", "Se 0.00 -2.31 -2.62", "Se -2.01 1.16 -2.61"]}], "lowest_neutral_shapes_of_the_search": [{"method": "r²SCAN+rVV10, roughly, in the small cell", "above_the_lowest_eV": 0.0, "net_spin_μB": 0, "structure": "One O lies in the sheet's middle plane, bridging two atoms, with 2 In at 2.00 Å. Of the host's atoms, these have drawn apart: In–In from 2.78 to 3.76 Å."}, {"method": "r²SCAN+rVV10, roughly, in the small cell", "above_the_lowest_eV": 1.76, "net_spin_μB": 0, "structure": "One O lies 1.45 Å from the sheet's middle plane, bridging two atoms, with 1 Se at 1.85 Å and 2 In at 2.10 and 2.34 Å. Of the host's atoms, these have drawn apart: In–Se from 2.64 to 3.40 Å."}, {"method": "r²SCAN+rVV10, roughly, in the small cell", "above_the_lowest_eV": 2.04, "net_spin_μB": 0, "structure": "One O lies 0.96 Å from the sheet's middle plane, bridging two atoms, with 1 Se at 1.82 Å and 1 In at 2.07 Å. Of the host's atoms, these have drawn apart: In–Se from 2.64 to 3.28 Å."}], "run_times": ["r²SCAN+rVV10 single point in our DFT code (36 atoms): 12 s on 4 vCPUs (AMD EPYC).", "r²SCAN+rVV10 rough relaxations of the search, up to eight in turn, in our DFT code, 16 runs (37 atoms): 47 to 758 s each on 4 vCPUs (AMD EPYC 9755).", "relaxations with a learned potential, and not DFT (37 atoms): 3 s on one shared H100.", "r²SCAN+rVV10 single point in our DFT code, 6 runs (144 to 145 atoms): 93 to 316 s each on 16 vCPUs (AMD EPYC, AMD EPYC 9755, Intel Xeon 6975P-C).", "r²SCAN+rVV10 relaxation in our DFT code, 4 runs (145 atoms): 301 to 1,065 s each on 16 vCPUs (AMD EPYC 9755).", "r²SCAN+rVV10 relaxation in our DFT code, in which at least one calculation stopped for want of memory, 3 runs (145 atoms): 286 to 467 s each on 16 vCPUs (AMD EPYC 9755).", "r²SCAN+rVV10 relaxation in our DFT code, 3 runs (145 atoms): 23 to 32 s each on one H100.", "HSE06 single point in our DFT code (144 atoms): 19 s on one H100.", "HSE06 relaxation in our DFT code, 16 runs (145 atoms): 19 to 90 s each on one H100.", "HSE06 search for a lower electronic state in our DFT code, 5 runs (145 atoms): 67 to 84 s each on one H100.", "r²SCAN+rVV10 search for a lower electronic state in our DFT code, in which at least one calculation stopped for want of memory, 4 runs (145 atoms): 274 to 472 s each on 16 vCPUs (AMD EPYC 9755, Intel Xeon Platinum 8488C).", "r²SCAN+rVV10 search for a lower electronic state in our DFT code, 4 runs (145 atoms): 18 to 22 s each on one H100.", "screened hybrid single point in our DFT code (144 atoms): 60 s on one H200.", "screened hybrid single point with a search for a lower electronic state in our DFT code, 5 runs (145 atoms): 95 to 222 s each on one H100.", "rev-vdW-DF2 single point in our DFT code (144 atoms): 96 s on 16 vCPUs (AMD EPYC).", "rev-vdW-DF2 relaxation with a search for a lower electronic state in our DFT code, 5 runs (145 atoms): 311 to 1,141 s each on 16 vCPUs (AMD EPYC 9755, Intel Xeon 6975P-C).", "r²SCAN+rVV10 spin–orbit single point in our DFT code (144 atoms): 19 s on one H200.", "r²SCAN+rVV10 spin–orbit single point with a search for a lower electronic state in our DFT code, 5 runs (145 atoms): 21 to 68 s each on one H100.", "r²SCAN+rVV10 search for a lower electronic state in our DFT code (145 atoms): 1,252 s on 16 vCPUs (AMD EPYC 9755).", "r²SCAN+rVV10 single point in our DFT code, in which at least one calculation stopped for want of memory (145 atoms): 241 s on 16 vCPUs (AMD EPYC 9755).", "r²SCAN+rVV10 single point in our DFT code (145 atoms): 19 s on one H100."]}